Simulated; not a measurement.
{"formula": "MgGeSb2", "space_group": "I-42d", "property": "surface energy and band edges", "of": {"face": "(0 0 1)", "terminations": ["2 Sb, with MgGe at 1.51 Å beneath it as cut", "MgGe, with 2 Sb at 1.51 Å beneath it as cut"]}, "method": {"name": "r²SCAN+rVV10 on a slab", "program": "dft"}, "notes": ["The cut breaks 4.9 Ge–Sb (2.64 Å) and 4.9 Mg–Sb (2.81 Å) bonds per nm², for the two new faces together.", "The slab's two sides differ, so its energy and stress are their means, and any pair of numbers is in the order of the terminations.", "The slab is bare and stoichiometric. A learned potential (PET-OMat) chose its cut.", "The values leave out spin–orbit coupling.", "The remaining notes are on the crystal's structure and ground state.", "Without spin–orbit coupling, a narrow gap in r²SCAN+rVV10 of a compound of Sb, Te, Hg or Tl can be too wide as well as too narrow.", "With spin–orbit coupling a gap in r²SCAN+rVV10 is usually too narrow, so it needn't be nearer the real one than the gap without."], "caution": "Some of these results are doubtful; see the notes after them.", "values": {"mean_surface_energy_J_per_m2": null, "ionisation_energy_eV": null, "electron_affinity_eV": null}, "structure": {"cell": {"a": 6.41, "c": 12.089}, "sites": [["Mg", "4a", 0, 0, 0], ["Ge", "4b", 0, 0, 0.5], ["Sb", "8d", 0.2717, 0.25, 0.125]], "relaxed_in": "r²SCAN+rVV10", "starting_structure": "a calculated one from the Alexandria database", "slab": {"atoms": 64, "thickness_A": 24.2, "surface_cell": {"a": 9.06, "b": 9.06, "gamma": 90.0}}}, "ground_state": {"method": "r²SCAN+rVV10", "program": "dft", "energy_above_hull_meV_per_atom": 94, "magnetic_order": "none"}, "notes_on_the_results": {"notes": ["As cut, the slab has an electric field inside, from a polar cut or from charge that passes between its sides, and it wasn't relaxed. Another termination of this face needn't have one. Such a field tilts a slab's levels, and makes its energy depend on its thickness. So its figures are unreliable, and none is given as a value."], "on_the_method": {"known_error": "None applies, since it gives no value."}}, "run_times": {"this_property": ["The learned potential PET-OMat, first guess at the structure, which DFT may not use (8 atoms): 10 s on 4 vCPUs (AMD EPYC).", "The learned potential PET-OMat, screening and relaxations of candidate slabs, 4 runs (at most 128 atoms): from 61 s (1 face) to 8.1 min (13 faces) on 16 vCPUs (AMD EPYC), summing to 12 min.", "r²SCAN+rVV10 single point, 29 runs: from 9 s (24 atoms, 9 k-points, cell with vacuum) to 3.4 min (64 atoms, 40 k-points, cell with vacuum) on 16 vCPUs (AMD EPYC), summing to 28 min.", "r²SCAN+rVV10 single point, 4 runs: from 16 s (8 atoms, 128 k-points) to 33 s (16 atoms, 90 k-points) on 4 vCPUs (AMD EPYC), summing to 91 s.", "r²SCAN+rVV10 relaxation in a fixed cell, 11 runs (cell with vacuum): from 23 s (24 atoms, 9 k-points, 6 steps) to 2.6 min (24 atoms, 30 k-points, 13 steps) on 16 vCPUs (AMD EPYC), summing to 16 min.", "r²SCAN+rVV10 single point with band energies, 4 runs (cell with vacuum): from 66 s (40 atoms, 16 k-points, bands at 20 k-points) to 3.0 min (64 atoms, 12 k-points, bands at 17 k-points) on 16 vCPUs (AMD EPYC), summing to 8.6 min.", "r²SCAN+rVV10 single point with band energies (8 atoms, 75 k-points, bands at 1 k-point): 7 s on 4 vCPUs (AMD EPYC).", "HSE06 single point with band energies (8 atoms, 75 k-points, bands at 3 k-points): 30 s on 16 vCPUs (AMD EPYC).", "HSE06 single point, 4 runs (cell with vacuum): from 87 s (24 atoms, 9 k-points) to 6.0 min (48 atoms, 6 k-points) on 16 vCPUs (AMD EPYC), summing to 14 min.", "Together these used 21 vCPU-hours.", "These runs were for 7 cuts of its faces together."]}}